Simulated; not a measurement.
{"formula": "AuP2O6", "space_group": "C2/c", "property": "effective masses", "method": {"name": "r²SCAN without spin–orbit coupling or phonons, as the bare bands' conductivity masses, averaged over each edge's carriers at 300 K", "program": "The DFT code and BoltzTraP2 26.3.1", "known_error": "We have no test on magnets or on bands as narrow as its electrons' and holes', whose masses depend strongly on the functional, and whose real carriers often hop as small polarons."}, "notes": ["A carrier's mass is the harmonic mean over directions.", "The distance to the next band is the least at one k-point, among the states within 0.1 eV of the edge.", "Spin–orbit coupling on its heavy atoms can change the masses markedly.", "The moments are held in their order, which a real crystal may have lost at 300 K. Another order, even of nearly the same energy, can halve or double a heavy mass.", "Values are capped at 50 mₑ. A heavier mass is only rough, and the interpolation's noise can make it far too light.", "Coordinates of k are in the reciprocal axes of the conventional cell.", "The remaining notes are on the crystal's structure and ground state.", "r²SCAN can choose the wrong magnetic order, or give one to a crystal that really has none."], "caution": "Some of these results are doubtful; see the notes after them.", "values": {"electron_mass_mₑ": 34, "electron_masses_by_direction_mₑ": {"at 23° from [101]": 26, "along b": 30, "at 15° from [10−1]": "over 50"}, "electron_density_of_states_mass_mₑ": 20, "effective_density_of_conduction_states_at_300_K_per_cm3": 2.2e+21, "conduction_bottom_at": "near k = (0.67, 0, −0.17)", "distance_to_the_next_conduction_band_of_its_spin_eV": 1.93, "hole_mass_mₑ": 11, "hole_masses_by_direction_mₑ": {"at 11° from [101]": 7.9, "along b": 9.5, "at 26° from [10−1]": 30}, "hole_density_of_states_mass_mₑ": 7.8, "effective_density_of_valence_states_at_300_K_per_cm3": 5.5e+20, "valence_top_at": "zone-boundary point k = (0, 0, 0.5)", "distance_to_the_next_valence_band_of_its_spin_eV": 1.22}, "structure": {"cell": {"a": 9.276, "b": 12.212, "c": 4.6, "beta": 96.28}, "sites": [["Au", "4e", 0, 0.2195, 0.25], ["P", "8f", 0.2243, 0.4258, 0.451], ["O", "8f", 0.1163, 0.0946, 0.4956], ["O", "8f", 0.1213, 0.3373, 0.515], ["O", "8f", 0.1838, 0.4658, 0.1233]], "relaxed_in": "r²SCAN", "starting_structure": "a calculated one from the Alexandria database"}, "ground_state": {"method": "r²SCAN", "program": "dft", "energy_above_hull_meV_per_atom": 40, "magnetic_order": "antiferromagnetic"}, "notes_on_the_results": {"notes": ["Electrons, whose edge lies at a point near k = (0.67, 0, −0.17): 25.9 mₑ at 23° from [101], 29.9 along b and 61 at 15° from [10−1], with a harmonic mean of 33.9. Their density-of-states mass, with all bands and valleys, is 19.6 mₑ. At the edge's own wavevector, the next band of its spin lies 2.74 eV higher. Among the states within 0.1 eV of the edge, that vertical distance falls to about 1.93 eV.", "The gap of these bands, 1.25 eV, is well under HSE06's, 2.63, so their edges may be other states than the real ones, or have other shapes.", "The remaining notes are on the crystal's structure and ground state.", "Without a U, the gap in r²SCAN of a compound with moments on an open d shell can be several times too narrow."]}, "run_times": {"this_property": ["r²SCAN single point with band energies, 5 runs (18 atoms, 144 k-points, spin-polarised): from 20 s (bands at 1 k-point) to 59 s (bands at 320 k-points) on 16 vCPUs (AMD EPYC), summing to 3.6 min.", "BoltzTraP2, band interpolation and Boltzmann transport (18 atoms, 4 bands, 140 irreducible k-points): 3 s on 4 vCPUs (AMD EPYC).", "Together these used 59 vCPU-minutes."]}}